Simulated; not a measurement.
{"formula": "BaNi2Sn2", "space_group": "P4/nmm", "property": "Mössbauer parameters", "of": {"nucleus": "119Sn"}, "method": {"name": "r²SCAN", "program": "dft", "known_error": "In our tests its isomer shifts missed 27 measured ones by 0.12 mm/s on average, and its splittings were typically a quarter off, and too large for tin(II)."}, "notes": ["The parameters are for atoms at rest. Velocities are for the γ ray of 23.87 keV. The splitting has the sign of eQVzz, for the excited level's tabulated quadrupole moment Q of −132 mb (Stone, IAEA, INDC(NDS)-0833, 2021). A site's number counts its element's sites in the structure's order.", "The isomer shift is against CaSnO₃ or SnO₂, from the density at the nucleus by a straight line that is fitted to the measured shifts of 27 sites. How well it ranks similar crystals hasn't been tested.", "Spin–orbit coupling is left out, which can move the gradients at and beside Sn. In our tests it moved some heavy elements' by next to nothing, and Bi's in Bi₂Se₃ by over half."], "caution": "The crystal's structure or ground state is in some doubt; see the notes after the results.", "values": {"sites": {"Sn1": {"isomer_shift_mm_per_s": 1.9, "quadrupole_splitting_mm_per_s": 1.17, "Vzz_1e21_V_per_m2": -14.2, "asymmetry": 0, "Vzz_axis": "along c"}, "Sn2": {"isomer_shift_mm_per_s": 1.88, "quadrupole_splitting_mm_per_s": -0.09, "Vzz_1e21_V_per_m2": 1.08, "asymmetry": 0, "Vzz_axis": "along c (towards a neighbouring Ni)"}}, "mean_isomer_shift_mm_per_s": 1.89}, "structure": {"origin_choice": 2, "cell": {"a": 4.591, "c": 10.522}, "sites": [["Ba", "2c", 0.25, 0.25, 0.2441], ["Ni", "2a", 0.75, 0.25, 0], ["Ni", "2c", 0.25, 0.25, 0.6249], ["Sn", "2b", 0.75, 0.25, 0.5], ["Sn", "2c", 0.25, 0.25, 0.8869]], "relaxed_in": "r²SCAN", "starting_structure": "a calculated one from the Open Quantum Materials Database"}, "ground_state": {"method": "r²SCAN", "program": "dft", "energy_above_hull_meV_per_atom": 86, "magnetic_order": "none"}, "notes_on_the_results": {"notes": ["By Löwdin's projections, Sn1's valence shell holds 1.42 s and 2.80 p electrons, of which the p orbital along the axis of Vzz holds 1.06 electrons, and the two across it 0.87 each on average; Sn2's valence shell holds 1.43 s and 2.98 p electrons, of which the p orbital along the axis of Vzz holds 1.01 electrons, and the two across it 0.99 each on average. These counts move charge from anions to cations, so they compare only between sites with like neighbours, and to about 0.03 electron. In our tests an imbalance of under 0.2 electron followed the gradient poorly. In a few test crystals an s electron was worth about +3.6 mm/s of shift, and a p electron −0.4.", "The remaining notes are on the crystal's structure and ground state.", "Another structure of this formula, one built by analogy with a form of BaNi₂Si₂, in space group Cmcm, lies 50 meV per atom below the crystal."]}, "run_times": {"this_property": ["r²SCAN single point with electric field gradients (10 atoms, 1,800 k-points): 11 s on 16 vCPUs (AMD EPYC).", "r²SCAN single point with electric field gradients (10 atoms, 800 k-points): 52 s on 4 vCPUs (Intel Xeon).", "r²SCAN single point (10 atoms, 384 k-points): 36 s on 4 vCPUs (Intel Xeon).", "Together these used 8.8 vCPU-minutes."]}}